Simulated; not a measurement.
{"material": "amorphous SiO₂/largely crystalline HfO₂ with an oxide layer of 50% Dy and 50% Pr", "family": "dipole layers between amorphous silica and largely crystalline hafnia", "design": {"dopant": "Pr", "codopant": "Dy", "share": 50}, "added_cations_1e14_per_cm2": {"Dy": 3.63, "Pr": 3.63}, "method": "Learned potentials made this structure. NEP89 quenched the two films, and PET-MAD relaxed them, and then, with every mass set to 25 u, melted the middle of the stack at 5000 K, held it at 3200 K for 4.5 ps, cooled it to 1400 K in 9 ps and then to 100 K, and relaxed it. r²SCAN in our DFT code at 500 eV (PAW, Γ point, dipole correction) then relaxed it for up to 12 steps, towards 0.12 eV/Å. Atoms tagged 0 stayed where the potentials put them, and those tagged 2 moved as one body. The undoped stacks' and crystalline oxides' values were calculated beforehand in our DFT code, with the same PAW files. A threshold shift is the vacuum step of a blank, which is the same stack with a layer of HfO₂, less this stack's. The learned potential is poor for open 4f shells, so it melted Y in place of Dy, and only the DFT relaxation tells the two apart. There Dy is trivalent, with its 4f electrons held in the core, so their levels are left out of the gap. The learned potential is poor for open 4f shells, so it melted La in place of Pr, and only the DFT relaxation tells the two apart. There Pr is trivalent, with its 4f electrons held in the core, so their levels are left out of the gap.", "check_against_measurements": "This method missed its check: for six elements, differences between mean shifts were 0.32 V off, where 0.25 was allowed and predicting no change gives 0.44. That supports a large change's direction, and not its size. The other quantities are unchecked. Measured with Dy alone, in other stacks: about −0.25 V from a 1 nm cap, of which an unknown share reached the interface (Van Elshocht et al., Journal of Vacuum Science and Technology B 27, 209, 2009). No measured shift was compared for Pr.", "limits": "There is no silicon channel, gate metal or fixed charge, and the layer was put at the interface by hand. The potentials have no explicit long-range electrostatics. PET-MAD's energies favour large dipoles more than r²SCAN's do, so it probably exaggerates differences between layers. The slab's free faces can set its gap. The melt's height is fixed by an assumed volume for each oxide, which the added thickness mostly repeats.", "note": "This is one small glass. Its step scatters from glass to glass by 0.6 to 1.2 V, depending on the layer, so only the mean of many is a prediction. A state's shares are as our DFT code divides it among the atoms, and another division would give other shares.", "caution": "Some of these results are doubtful; see the notes after them.", "zero_of_the_shifts": "The blank only adds HfO₂ to HfO₂, which should shift nothing, yet its vacuum step lies 0.26 ± 0.05 V from that of the stack with no layer, for an unknown cause. So the zero of these shifts is unsure by about that much, and those from the blank were mostly more negative than the measured ones.", "threshold_shift_of_all_cells_V": {"mean": -0.549, "standard_error": 0.068, "cells": 128, "mean_from_the_stack_with_no_layer": -0.284}, "r2SCAN": {"vacuum_step_hafnia_less_silica_eV": -1.696, "slab_gap_eV": 4.178, "highest_filled_state_shares": {"O": 0.95, "Si": 0.0, "Hf": 0.03, "Pr": 0.0, "Dy": 0.01}, "lowest_empty_state_shares": {"O": 0.46, "Si": 0.0, "Hf": 0.5, "Pr": 0.03, "Dy": 0.01}, "threshold_shift_V": 0.689, "largest_force_left_eV_per_angstrom": 0.068, "dopants": {"Dy": {"effective_coordination_number": 4.99, "oxygen_bond_angstrom": 2.27, "share_of_its_oxygens_on_Si": 0.38, "share_of_its_oxygens_on_Hf": 0.69}, "Pr": {"effective_coordination_number": 5.73, "oxygen_bond_angstrom": 2.447, "share_of_its_oxygens_on_Si": 0.52, "share_of_its_oxygens_on_Hf": 0.52}}, "Si_O_Si_bridges": 40, "oxygens_on_one_Si": 16, "O_O_bonds": 0}, "structure_from_the_learned_potentials": {"cell_angstrom": [10.5, 10.5, 29.0], "elements": "O Si O Si O O O O O O Si O Si O O O O Si O Si O O O Si O O Si O O O O Si Si Si O O Si O Si O O O O O O O Si Si Si O Si O Si Si O Si O O O O Si O Si Si O O O O O O Si O O Hf O O Hf Hf Hf Hf O Hf O O Hf O Hf Hf Hf Hf O Hf O O O Hf O O Hf Hf O O O O O O O O O O O Hf Hf O O O O O Hf O Hf Hf O Hf Hf O O O Hf O O O O O O O Hf O O O O O O O O Pr Dy O O O Pr Dy Dy Pr Pr O O O O O O O Dy O", "tags": "01110011101001001010010001100110000011100011000111010000011110111111101121121222211212222111122112211222212212121121222121121112222112111112121111111111111111111111", "positions_angstrom": [[3.092, 1.121, 7.405], [9.638, 8.887, 15.009], [5.326, 5.922, 9.619], [5.061, 1.126, 12.494], [2.183, 6.984, 5.614], [3.866, 6.94, 7.654], [1.972, 1.948, 9.749], [9.464, 8.438, 13.463], [1.64, 1.671, 15.14], [9.058, 6.115, 8.323], [1.896, 9.495, 10.624], [5.565, 9.463, 7.247], [1.804, 0.98, 8.37], [10.355, 6.757, 10.551], [3.583, 2.873, 5.591], [0.832, 9.074, 6.252], [8.788, 3.144, 10.464], [8.568, 6.41, 6.813], [1.942, 9.967, 9.073], [7.041, 9.083, 7.808], [3.903, 4.361, 7.888], [0.731, 5.699, 16.475], [1.005, 6.893, 7.926], [4.42, 4.039, 6.374], [9.868, 6.897, 5.923], [7.054, 1.312, 9.608], [6.887, 10.389, 10.391], [9.535, 0.22, 5.244], [8.294, 2.97, 7.874], [9.865, 2.626, 14.257], [2.487, 8.048, 10.999], [8.001, 0.454, 5.777], [0.483, 0.132, 5.979], [3.167, 1.306, 5.8], [6.786, 10.088, 5.039], [8.024, 4.979, 6.19], [2.706, 6.44, 11.229], [6.566, 7.256, 11.705], [0.964, 2.662, 14.027], [7.524, 7.674, 7.055], [7.779, 2.079, 5.598], [0.487, 0.898, 7.426], [6.764, 9.122, 9.384], [1.398, 2.345, 12.447], [7.997, 10.326, 7.306], [5.934, 3.531, 6.58], [3.774, 6.914, 6.01], [8.459, 2.118, 9.281], [2.423, 1.717, 11.337], [8.529, 10.067, 15.431], [7.532, 3.424, 6.522], [4.164, 6.195, 11.943], [3.947, 5.738, 8.761], [5.308, 9.598, 5.65], [4.627, 8.132, 5.298], [0.841, 7.464, 6.402], [4.285, 0.281, 5.232], [9.58, 0.884, 9.446], [5.655, 0.085, 11.392], [8.969, 5.71, 13.17], [9.577, 9.894, 10.119], [4.343, 5.45, 5.546], [10.189, 7.084, 9.0], [5.678, 6.031, 11.211], [6.19, 4.648, 11.881], [0.335, 9.566, 11.097], [2.618, 0.116, 11.526], [2.725, 5.72, 9.789], [0.467, 9.38, 15.76], [1.712, 0.873, 5.168], [1.663, 5.629, 15.125], [8.29, 9.992, 11.136], [3.788, 3.098, 21.954], [3.151, 6.615, 19.63], [8.773, 3.24, 17.578], [8.988, 8.345, 23.909], [10.025, 10.113, 19.922], [10.285, 3.093, 23.537], [2.374, 8.346, 22.436], [5.037, 3.094, 23.538], [6.509, 10.094, 22.146], [10.468, 6.806, 12.576], [7.845, 1.117, 20.277], [9.037, 6.593, 21.951], [6.698, 10.138, 19.441], [8.988, 1.347, 23.908], [10.285, 6.593, 23.536], [10.286, 10.093, 23.538], [7.622, 1.344, 22.433], [4.708, 3.569, 19.92], [6.133, 8.217, 18.245], [8.484, 3.058, 19.576], [3.383, 0.363, 17.41], [9.037, 10.093, 21.951], [3.739, 8.347, 23.912], [7.586, 8.764, 16.931], [8.849, 9.724, 18.394], [3.739, 4.85, 23.913], [2.373, 4.847, 22.437], [6.864, 6.549, 19.293], [6.253, 8.417, 15.434], [0.929, 4.844, 23.959], [3.739, 1.347, 23.911], [8.988, 4.846, 23.91], [1.26, 6.596, 22.148], [5.019, 5.58, 19.563], [9.039, 3.094, 21.95], [6.182, 8.343, 23.957], [1.123, 9.873, 18.623], [6.51, 3.093, 22.148], [4.537, 2.685, 15.588], [5.036, 10.093, 23.538], [2.997, 2.116, 16.685], [10.384, 8.31, 20.522], [6.181, 1.344, 23.96], [1.058, 6.897, 14.315], [1.259, 3.094, 22.15], [1.26, 10.096, 22.149], [7.623, 4.844, 22.433], [6.046, 5.694, 14.592], [2.372, 1.345, 22.437], [10.044, 6.411, 20.104], [3.278, 5.773, 15.338], [7.622, 8.344, 22.434], [3.088, 10.307, 19.399], [2.573, 4.687, 20.329], [10.304, 4.348, 19.721], [3.788, 10.095, 21.953], [5.036, 6.593, 23.537], [6.509, 6.594, 22.146], [3.788, 6.597, 21.953], [7.871, 5.018, 20.303], [8.967, 7.581, 15.851], [0.93, 8.344, 23.961], [3.376, 7.36, 17.761], [10.226, 1.724, 19.477], [1.355, 3.081, 19.446], [7.335, 8.327, 20.365], [1.198, 2.739, 17.5], [0.93, 1.343, 23.961], [6.868, 5.888, 17.362], [6.181, 4.843, 23.959], [2.876, 8.461, 20.3], [2.298, 1.409, 20.31], [4.957, 0.376, 19.693], [8.193, 3.512, 12.505], [5.072, 6.734, 16.35], [9.626, 8.676, 9.001], [3.493, 3.086, 18.484], [1.606, 4.142, 14.389], [5.942, 0.781, 15.37], [1.292, 7.942, 17.289], [9.013, 5.332, 16.855], [10.081, 1.23, 16.73], [4.523, 4.272, 13.707], [6.714, 0.093, 17.43], [8.908, 6.788, 18.526], [6.229, 2.103, 13.152], [6.42, 3.073, 19.274], [4.538, 0.271, 13.742], [3.939, 2.204, 11.831], [1.238, 6.596, 19.042], [7.296, 7.236, 13.681], [1.642, 5.733, 12.157]]}, "structure_after_r2SCAN": {"cell_angstrom": [10.5, 10.5, 29.0], "elements": "O Si O Si O O O O O O Si O Si O O O O Si O Si O O O Si O O Si O O O O Si Si Si O O Si O Si O O O O O O O Si Si Si O Si O Si Si O Si O O O O Si O Si Si O O O O O O Si O O Hf O O Hf Hf Hf Hf O Hf O O Hf O Hf Hf Hf Hf O Hf O O O Hf O O Hf Hf O O O O O O O O O O O Hf Hf O O O O O Hf O Hf Hf O Hf Hf O O O Hf O O O O O O O Hf O O O O O O O O Pr Dy O O O Pr Dy Dy Pr Pr O O O O O O O Dy O", "tags": "01110011101001001010010001100110000011100011000111010000011110111111101121121222211212222111122112211222212212121121222121121112222112111112121111111111111111111111", "positions_angstrom": [[3.092, 1.121, 7.405], [9.563, 8.961, 14.743], [5.354, 5.906, 9.557], [4.967, 1.113, 12.387], [2.183, 6.984, 5.614], [3.866, 6.94, 7.654], [1.934, 1.985, 9.697], [9.479, 8.404, 13.229], [1.548, 1.607, 14.923], [9.058, 6.115, 8.323], [1.868, 9.529, 10.618], [5.565, 9.463, 7.247], [1.804, 0.98, 8.37], [10.392, 6.727, 10.546], [3.583, 2.873, 5.591], [0.832, 9.074, 6.252], [8.817, 3.14, 10.453], [8.568, 6.41, 6.813], [1.954, 9.973, 9.064], [7.041, 9.083, 7.808], [3.903, 4.361, 7.888], [0.663, 5.613, 16.34], [1.005, 6.893, 7.926], [4.42, 4.039, 6.374], [9.868, 6.897, 5.923], [7.037, 1.346, 9.583], [6.855, 10.42, 10.347], [9.535, 0.22, 5.244], [8.294, 2.97, 7.874], [9.759, 2.608, 14.155], [2.464, 8.089, 11.009], [8.001, 0.454, 5.777], [0.483, 0.132, 5.979], [3.167, 1.306, 5.8], [6.786, 10.088, 5.039], [8.024, 4.979, 6.19], [2.749, 6.5, 11.225], [6.695, 7.191, 11.571], [0.853, 2.645, 13.884], [7.524, 7.674, 7.055], [7.779, 2.079, 5.598], [0.487, 0.898, 7.426], [6.764, 9.127, 9.377], [1.276, 2.383, 12.312], [7.997, 10.326, 7.306], [5.934, 3.531, 6.58], [3.774, 6.914, 6.01], [8.46, 2.124, 9.274], [2.359, 1.754, 11.274], [8.418, 10.103, 15.126], [7.532, 3.424, 6.522], [4.231, 6.288, 11.891], [3.947, 5.738, 8.761], [5.308, 9.598, 5.65], [4.627, 8.132, 5.298], [0.841, 7.464, 6.402], [4.285, 0.281, 5.232], [9.554, 0.875, 9.416], [5.554, 0.105, 11.257], [8.997, 5.609, 13.225], [9.545, 9.904, 10.116], [4.343, 5.45, 5.546], [10.192, 7.081, 8.997], [5.716, 6.02, 11.134], [6.138, 4.601, 11.79], [0.314, 9.625, 11.082], [2.583, 0.168, 11.499], [2.741, 5.747, 9.803], [0.367, 9.474, 15.512], [1.712, 0.873, 5.168], [1.634, 5.562, 15.028], [8.247, 10.037, 11.126], [3.818, 3.088, 21.641], [3.132, 6.635, 19.294], [8.742, 3.249, 17.291], [9.019, 8.334, 23.595], [10.058, 10.087, 19.612], [10.316, 3.083, 23.223], [2.404, 8.336, 22.122], [5.068, 3.084, 23.225], [6.539, 10.084, 21.833], [10.482, 6.72, 12.557], [7.828, 1.128, 19.978], [9.068, 6.583, 21.637], [6.666, 10.144, 19.206], [9.018, 1.336, 23.595], [10.315, 6.583, 23.223], [10.317, 10.083, 23.224], [7.653, 1.334, 22.12], [4.69, 3.576, 19.596], [6.09, 8.229, 18.005], [8.48, 3.06, 19.276], [3.468, 0.354, 17.07], [9.068, 10.082, 21.638], [3.77, 8.336, 23.598], [7.552, 8.772, 16.703], [8.905, 9.71, 18.074], [3.769, 4.84, 23.599], [2.403, 4.837, 22.124], [6.867, 6.542, 19.01], [6.197, 8.434, 15.212], [0.96, 4.834, 23.645], [3.769, 1.337, 23.598], [9.019, 4.835, 23.596], [1.29, 6.586, 21.834], [4.997, 5.601, 19.18], [9.069, 3.084, 21.637], [6.212, 8.333, 23.643], [1.14, 9.889, 18.281], [6.541, 3.083, 21.834], [4.487, 2.692, 15.34], [5.067, 10.083, 23.224], [2.952, 2.092, 16.403], [10.424, 8.297, 20.218], [6.211, 1.333, 23.646], [1.075, 6.928, 14.321], [1.29, 3.084, 21.836], [1.29, 10.086, 21.835], [7.654, 4.834, 22.12], [6.022, 5.674, 14.429], [2.402, 1.335, 22.124], [10.048, 6.399, 19.775], [3.248, 5.652, 15.228], [7.653, 8.334, 22.12], [3.095, 10.282, 19.046], [2.593, 4.684, 20.016], [10.314, 4.338, 19.453], [3.818, 10.085, 21.64], [5.066, 6.583, 23.223], [6.539, 6.583, 21.833], [3.819, 6.587, 21.639], [7.87, 5.016, 20.001], [8.923, 7.635, 15.583], [0.961, 8.334, 23.647], [3.307, 7.465, 17.453], [10.214, 1.707, 19.167], [1.351, 3.066, 19.156], [7.38, 8.313, 20.065], [1.175, 2.725, 17.231], [0.961, 1.333, 23.647], [6.859, 5.948, 17.074], [6.211, 4.833, 23.645], [2.899, 8.465, 20.0], [2.3, 1.37, 19.987], [4.941, 0.416, 19.404], [8.096, 3.467, 12.465], [5.029, 6.762, 16.139], [9.611, 8.66, 9.027], [3.479, 3.058, 18.18], [1.508, 4.111, 14.254], [5.847, 0.74, 15.2], [1.211, 7.923, 16.93], [8.939, 5.305, 16.493], [10.037, 1.192, 16.512], [4.444, 4.27, 13.545], [6.745, 0.101, 17.231], [8.908, 6.76, 18.207], [6.172, 2.05, 13.053], [6.412, 3.112, 18.975], [4.411, 0.228, 13.589], [3.869, 2.262, 11.779], [1.236, 6.606, 18.736], [7.295, 7.19, 13.581], [1.742, 5.754, 12.19]]}, "notes_on_the_results": {"known_limit": "Where our DFT code holds a lanthanide's 4f shell in the core, it uses pslibrary's PAW files with an added f projector. That projector was set by agreement with VASP, so a repeat in VASP isn't wholly independent. "}, "run_times": ["melt and quench of 2 cells with the learned potential PET-MAD, 64 runs (164 atoms): 3,172 to 6,674 s each on 4 vCPUs (AMD EPYC, Intel Xeon).", "r²SCAN relaxation in our DFT code, 128 runs (164 atoms): 151 to 1,107 s each on 16 vCPUs (AMD EPYC, Intel Xeon).", "HSE06 single point in our DFT code, 4 runs (164 atoms): 592 to 872 s each on 16 vCPUs (AMD EPYC, Intel Xeon)."]}